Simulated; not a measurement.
{"formula": "Ag5Zn8", "space_group": "I-43m", "property": "phonon-limited electrical resistivity", "method": {"name": "An attempt at harmonic phonons and their coupling to the electrons by linear response in r²SCAN, without spin–orbit coupling", "program": "dft", "known_error": "In our tests, several metals that have been made had an imaginary phonon in PBEsol, and of the 48 that didn't, three had one in r²SCAN."}, "structure": {"cell": {"a": 9.29}, "sites": [["Ag", "8c", 0.1796, 0.1796, 0.1796], ["Ag", "12e", 0.3537, 0, 0], ["Zn", "8c", 0.391, 0.391, 0.391], ["Zn", "24g", 0.1856, 0.1856, 0.4703]], "relaxed_in": "r²SCAN", "starting_structure": "a measured one from the Crystallography Open Database"}, "values": {"resistivity_300K_microohm_cm": null}, "ground_state": {"method": "r²SCAN", "program": "dft", "energy_above_hull_meV_per_atom": 16, "magnetic_order": "none"}, "notes_on_the_results": {"notes": ["No value is given. In r²SCAN it has an imaginary harmonic phonon, of 2.3i meV at Γ, but the energy's curvature along that mode is only −0.083 eV/Å². That is small enough to be an error of the meshes or the functional. In that phonon, Zn has 100% of the atoms' mean square displacement. Of the mean square motion between Zn and its nearest neighbours (Zn and Ag), 1% is along the bonds and the rest across them. No larger mesh was tried, by our limits on a calculation's memory and time."]}, "run_times": {"this_property": ["r²SCAN single point, 2 runs (26 atoms): 8 s (3×3×3 k-mesh) and 34 s (6×6×6 k-mesh) on 4 vCPUs (AMD EPYC).", "r²SCAN relaxation (26 atoms, 5×5×5 k-mesh, 2 steps): 14 s on 16 vCPUs (AMD EPYC).", "r²SCAN DFPT electron–phonon coupling with its ground state, Boltzmann resistivity and Eliashberg equations, completed despite an imaginary phonon (26 atoms, 4×4×4 k-mesh, 2×2×2 q-mesh, 10×10×10 fine k- and q-mesh): 68 min on 60 vCPUs (Intel Xeon).", "Together these used 68 vCPU-hours."]}}